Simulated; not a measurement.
{"material": "amorphous Tm₀.₆B₀.₄O₁.₅ on Si", "family": "amorphous insulators on silicon, germanium and other cubic channels", "design": {"channel": "Si", "host": "Tm", "guest": "B", "share": 0.4, "nitrogen": 0}, "what": "one cell of amorphous Tm₀.₆B₀.₄O₁.₅", "formula": "Tm26B18O66", "method": "Quenched from the melt with the learned potential PET-MAD, which also gave the vibrations, and relaxed with its cell in r²SCAN (our DFT code). The gap with vibrations is from one snapshot, so its difference from the gap at rest is noisy. A gap is at Γ. It passes over one filled level for every 20 anions, and up to as many empty ones that are spread over fewer than ten atoms. The optical permittivity is from r²SCAN in VASP.", "check_against_measurements": {"summary": "This method failed its check, against internal photoemission from one group on 12 channels and photoemission from seven groups on silicon. Between channels, a change in the insulator's conduction edge over the channel's valence edge was 0.68 eV off (root mean square), where 0.5 was allowed and predicting no change gives 0.70. A change of insulator was 0.69 eV off for electrons, against 0.64, and 0.87 for holes, against 0.92. Without silica, both were about twice as far off as predicting no change. Against internal photoemission, the conduction edges of insulators other than silica lay 0.5 eV too low on silicon, on average, and 0.5 eV too high on germanium. Barriers for holes were 0.7 eV too high on average, and Al₂O₃'s and HfO₂'s on silicon 0.9 to 2.3 eV too high. Nine of the alloy channels weren't compared, SiGe among them. The channel's gap, which the barrier for electrons subtracts, is unchecked, as are the density, the permittivity and the bonds.", "properties": {}}, "known_limit": "Where our DFT code holds a lanthanide's 4f shell in the core, it uses pslibrary's PAW files with an added f projector. That projector was set by agreement with VASP, so a repeat in VASP isn't wholly independent.", "caveats": ["The learned potential treated Tm as Lu. DFT has Tm with its 4f shell in the core, so the edges leave out any 4f levels.", "By our own rule, a cell is partly crystallised if its cations' strongest Bragg peak is over half a perfect crystal's. Glassy ones have 0.15 to 0.4 of it, and some lie between.", "The hybrid's gaps of these glasses can miss those of real films by about 2 eV either way. Silica's is 9.9 eV against a measured 8.9 (Afanas'ev and Stesmans, 2000)."], "quench_ps": 14.1, "partly_crystallised": false, "density_g_cm3": 6.644, "optical_permittivity_zz": 3.17, "gap_ev": {"r2scan": 4.615, "hse06": 5.703, "dielectric_dependent_pbe0": 7.087, "dielectric_dependent_pbe0_with_vibrations": 6.661}, "cations": {"B": {"anions_around": 3.056, "median_bond_angstrom": 1.379}, "Tm": {"anions_around": 6.923, "median_bond_angstrom": 2.266}}, "largest_force_left_ev_angstrom": 0.053, "structure_from_learned_potential": {"lattice_angstrom": [[11.31, 0.0, 0.0], [0.0, 11.31, 0.0], [0.0, 0.0, 11.31]], "sites_fractional": [["Tm", 0.4731, 0.2019, 0.8215], ["O", 0.8679, 0.9441, 0.213], ["O", 0.8535, 0.6392, 0.2105], ["Tm", 0.648, 0.1715, 0.3325], ["B", 0.2486, 0.4107, 0.6095], ["Tm", 0.4853, 0.3743, 0.5784], ["O", 0.0119, 0.8309, 0.859], ["Tm", 0.9611, 0.6524, 0.8081], ["B", 0.2733, 0.9503, 0.8577], ["O", 0.0136, 0.1547, 0.3187], ["B", 0.7108, 0.6275, 0.876], ["O", 0.1188, 0.1711, 0.5447], ["Tm", 0.2466, 0.0978, 0.6598], ["B", 0.9347, 0.2396, 0.3525], ["B", 0.1844, 0.1188, 0.1816], ["B", 0.6412, 0.9912, 0.7427], ["O", 0.6879, 0.5213, 0.9469], ["Tm", 0.0371, 0.9574, 0.3174], ["B", 0.4767, 0.7096, 0.849], ["O", 0.4189, 0.7431, 0.7485], ["O", 0.0873, 0.3238, 0.9044], ["O", 0.1129, 0.714, 0.6452], ["O", 0.5637, 0.3121, 0.2417], ["Tm", 0.952, 0.8371, 0.0508], ["O", 0.0667, 0.6194, 0.4607], ["O", 0.6697, 0.6814, 0.3023], ["B", 0.1169, 0.5819, 0.9745], ["O", 0.1748, 0.9388, 0.7757], ["O", 0.2906, 0.8653, 0.9404], ["O", 0.8979, 0.0067, 0.9854], ["O", 0.4602, 0.1158, 0.3563], ["O", 0.4168, 0.691, 0.9514], ["O", 0.7853, 0.2315, 0.9728], ["Tm", 0.7296, 0.3855, 0.8207], ["Tm", 0.5969, 0.7501, 0.6548], ["Tm", 0.2709, 0.8377, 0.2406], ["O", 0.9453, 0.3985, 0.1446], ["O", 0.0892, 0.8654, 0.1657], ["O", 0.2744, 0.722, 0.0909], ["O", 0.1858, 0.4993, 0.0341], ["B", 0.7442, 0.2571, 0.5724], ["O", 0.6791, 0.9917, 0.4257], ["O", 0.1457, 0.3839, 0.6718], ["O", 0.1652, 0.8048, 0.4073], ["Tm", 0.2436, 0.4271, 0.8422], ["Tm", 0.185, 0.2581, 0.3832], ["O", 0.9779, 0.9909, 0.7209], ["O", 0.1109, 0.6509, 0.2693], ["Tm", 0.8838, 0.1193, 0.1345], ["O", 0.4096, 0.4321, 0.1928], ["B", 0.1185, 0.6975, 0.3788], ["O", 0.5617, 0.9507, 0.6626], ["O", 0.3465, 0.3005, 0.9356], ["B", 0.3247, 0.7596, 0.991], ["O", 0.3378, 0.0465, 0.8361], ["O", 0.3906, 0.2126, 0.6498], ["Tm", 0.1131, 0.327, 0.096], ["O", 0.7559, 0.5893, 0.7576], ["O", 0.9202, 0.4535, 0.8794], ["O", 0.6404, 0.2523, 0.5124], ["O", 0.5818, 0.5699, 0.57], ["O", 0.6917, 0.1376, 0.135], ["O", 0.5991, 0.6998, 0.8459], ["B", 0.7699, 0.6131, 0.296], ["O", 0.9213, 0.2654, 0.791], ["O", 0.3097, 0.9609, 0.5612], ["O", 0.3525, 0.6759, 0.3149], ["O", 0.9812, 0.3336, 0.4193], ["O", 0.0174, 0.6367, 0.0169], ["Tm", 0.7648, 0.8515, 0.344], ["Tm", 0.8264, 0.9571, 0.5794], ["Tm", 0.5103, 0.6373, 0.4001], ["Tm", 0.9877, 0.2869, 0.6088], ["O", 0.8243, 0.2314, 0.3129], ["O", 0.1534, 0.4125, 0.269], ["B", 0.0482, 0.6383, 0.5813], ["Tm", 0.2907, 0.7858, 0.6067], ["O", 0.4355, 0.0722, 0.1482], ["B", 0.0493, 0.918, 0.7863], ["O", 0.7462, 0.7664, 0.5384], ["B", 0.4398, 0.0372, 0.2606], ["O", 0.4933, 0.4474, 0.388], ["O", 0.958, 0.5736, 0.6288], ["O", 0.2746, 0.3768, 0.4977], ["B", 0.4908, 0.3997, 0.278], ["Tm", 0.8383, 0.0865, 0.8369], ["O", 0.1419, 0.5922, 0.8573], ["B", 0.6809, 0.2035, 0.034], ["O", 0.808, 0.6937, 0.9334], ["O", 0.2506, 0.2236, 0.1914], ["Tm", 0.7712, 0.5606, 0.5662], ["O", 0.4637, 0.7797, 0.5163], ["O", 0.5681, 0.3482, 0.7465], ["O", 0.335, 0.4686, 0.6748], ["O", 0.4364, 0.9191, 0.2967], ["Tm", 0.4284, 0.2547, 0.1038], ["O", 0.9209, 0.8874, 0.4412], ["O", 0.6377, 0.0937, 0.8055], ["O", 0.7891, 0.3656, 0.6148], ["Tm", 0.8509, 0.5351, 0.0473], ["Tm", 0.9878, 0.4989, 0.3033], ["B", 0.9784, 0.3473, 0.8616], ["O", 0.2104, 0.0367, 0.2667], ["O", 0.5787, 0.2451, 0.9872], ["O", 0.7462, 0.928, 0.7526], ["Tm", 0.4838, 0.971, 0.4847], ["O", 0.0891, 0.1286, 0.1065], ["O", 0.8194, 0.1598, 0.5923], ["O", 0.8018, 0.5311, 0.3784], ["Tm", 0.2698, 0.5563, 0.2023]]}, "structure_after_r2scan": {"lattice_angstrom": [[11.511, -0.059, -0.297], [-0.059, 10.56, 0.526], [-0.297, 0.526, 11.637]], "sites_fractional": [["Tm", 0.4804, 0.1969, 0.8033], ["O", 0.8691, 0.9329, 0.2164], ["O", 0.8453, 0.6262, 0.1866], ["Tm", 0.6392, 0.2025, 0.3069], ["B", 0.2522, 0.4078, 0.5786], ["Tm", 0.4876, 0.3722, 0.5464], ["O", 0.996, 0.862, 0.874], ["Tm", 0.9482, 0.673, 0.8246], ["B", 0.2919, 0.9439, 0.9014], ["O", 0.0181, 0.1423, 0.3312], ["B", 0.6981, 0.629, 0.8715], ["O", 0.1343, 0.1413, 0.5458], ["Tm", 0.2501, 0.0612, 0.677], ["B", 0.9318, 0.2138, 0.3665], ["B", 0.1766, 0.1131, 0.1572], ["B", 0.666, 0.9806, 0.7478], ["O", 0.6764, 0.5052, 0.9299], ["Tm", 0.0261, 0.9406, 0.3252], ["B", 0.4698, 0.6911, 0.8567], ["O", 0.4113, 0.6807, 0.7535], ["O", 0.0944, 0.3583, 0.8893], ["O", 0.151, 0.646, 0.6511], ["O", 0.6083, 0.3891, 0.2214], ["Tm", 0.9375, 0.8266, 0.0724], ["O", 0.0467, 0.5956, 0.4773], ["O", 0.6777, 0.6951, 0.2819], ["B", 0.1134, 0.5975, 0.9937], ["O", 0.1899, 0.9269, 0.832], ["O", 0.3118, 0.8685, 0.0035], ["O", 0.882, 0.012, 0.005], ["O", 0.3961, 0.147, 0.3809], ["O", 0.4178, 0.6851, 0.9607], ["O", 0.777, 0.2446, 0.9586], ["Tm", 0.729, 0.3888, 0.7971], ["Tm", 0.5856, 0.7199, 0.6597], ["Tm", 0.2628, 0.8342, 0.2529], ["O", 0.9394, 0.3661, 0.1424], ["O", 0.0862, 0.8507, 0.1762], ["O", 0.3507, 0.7057, 0.1491], ["O", 0.1866, 0.5294, 0.0719], ["B", 0.746, 0.2712, 0.5604], ["O", 0.6451, 0.0139, 0.415], ["O", 0.1585, 0.3727, 0.6467], ["O", 0.1446, 0.7902, 0.4151], ["Tm", 0.2423, 0.4751, 0.7966], ["Tm", 0.2063, 0.2073, 0.3868], ["O", 0.0327, 0.0561, 0.7566], ["O", 0.1145, 0.6194, 0.2935], ["Tm", 0.8812, 0.1398, 0.1379], ["O", 0.4101, 0.4291, 0.1597], ["B", 0.1055, 0.6713, 0.3943], ["O", 0.5916, 0.9385, 0.6625], ["O", 0.3565, 0.331, 0.8808], ["B", 0.361, 0.7494, 0.0366], ["O", 0.3617, 0.036, 0.8582], ["O", 0.409, 0.1611, 0.6292], ["Tm", 0.1138, 0.3386, 0.0826], ["O", 0.734, 0.6042, 0.7457], ["O", 0.9109, 0.4645, 0.8776], ["O", 0.646, 0.2703, 0.4904], ["O", 0.5835, 0.5571, 0.5417], ["O", 0.6951, 0.1604, 0.1319], ["O", 0.5909, 0.7102, 0.8544], ["B", 0.7743, 0.6193, 0.2794], ["O", 0.9262, 0.2792, 0.7867], ["O", 0.3008, 0.9234, 0.5806], ["O", 0.3309, 0.6714, 0.3792], ["O", 0.9632, 0.3125, 0.4332], ["O", 0.0028, 0.6326, 0.0227], ["Tm", 0.7426, 0.8777, 0.3345], ["Tm", 0.7744, 0.9645, 0.5609], ["Tm", 0.5199, 0.6691, 0.3919], ["Tm", 0.0048, 0.2427, 0.6173], ["O", 0.8236, 0.1959, 0.3204], ["O", 0.1537, 0.3685, 0.266], ["B", 0.0503, 0.6217, 0.5954], ["Tm", 0.3003, 0.726, 0.5607], ["O", 0.4798, 0.1322, 0.2025], ["B", 0.0685, 0.9485, 0.8235], ["O", 0.7125, 0.7705, 0.5161], ["B", 0.4236, 0.0722, 0.2915], ["O", 0.4714, 0.4763, 0.3436], ["O", 0.946, 0.6185, 0.6452], ["O", 0.2784, 0.366, 0.4762], ["B", 0.503, 0.4327, 0.2403], ["Tm", 0.8517, 0.0866, 0.8432], ["O", 0.1353, 0.6174, 0.8793], ["B", 0.6783, 0.21, 0.0202], ["O", 0.7967, 0.6893, 0.9279], ["O", 0.2569, 0.197, 0.1086], ["Tm", 0.7806, 0.5789, 0.5488], ["O", 0.4733, 0.7882, 0.5202], ["O", 0.5692, 0.3464, 0.7142], ["O", 0.3349, 0.4867, 0.6264], ["O", 0.4146, 0.9423, 0.3163], ["Tm", 0.4206, 0.2754, 0.0584], ["O", 0.8923, 0.9107, 0.4454], ["O", 0.6505, 0.0809, 0.8085], ["O", 0.7852, 0.3791, 0.6095], ["Tm", 0.8311, 0.5097, 0.0409], ["Tm", 0.9829, 0.4689, 0.2977], ["B", 0.9809, 0.3664, 0.8518], ["O", 0.2028, 0.0415, 0.2606], ["O", 0.5716, 0.2321, 0.9682], ["O", 0.7777, 0.9298, 0.7492], ["Tm", 0.4645, 0.996, 0.515], ["O", 0.0669, 0.1306, 0.1103], ["O", 0.8159, 0.1638, 0.5903], ["O", 0.8166, 0.5441, 0.3741], ["Tm", 0.2833, 0.526, 0.2558]]}, "run_times": ["r²SCAN and HSE06 on the channel's crystal in our DFT code (8 atoms): 26 s on 16 vCPUs (Intel Xeon).", "melt, quench and vibrations of the glass with PET-MAD, 6 runs (110 atoms): 1,004 to 1,323 s each on 4 vCPUs (Intel Xeon).", "r²SCAN relaxation of the glass in our DFT code, 6 runs (110 atoms): 260 to 825 s each on 16 vCPUs (AMD EPYC, Intel Xeon).", "levels of the glass in our DFT code, once with HSE06 and twice with dielectric-dependent PBE0, 6 runs (110 atoms): 285 to 583 s each on 16 vCPUs (AMD EPYC, Intel Xeon).", "melt and quench of the insulator on the channel with PET-MAD, 10 runs (224 atoms): 722 to 1,445 s each on 16 vCPUs (AMD EPYC, Intel Xeon).", "r²SCAN relaxation of the stack in our DFT code, 10 runs (224 atoms): 146 to 671 s each on 16 vCPUs (Intel Xeon)."]}